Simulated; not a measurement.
{"formula": "Sn2GeS4", "space_group": "Cm", "property": "effective masses", "method": {"name": "r²SCAN+rVV10 without spin–orbit coupling or phonons, as the bare bands' conductivity masses, averaged over each edge's carriers at 300 K", "program": "The DFT code and BoltzTraP2 26.3.1", "known_error": "In our tests against HSE06 with spin–orbit coupling, r²SCAN's mean masses were 8% off for the electrons of 12 semiconductors and 13% off for the holes of nine, which were mostly too light."}, "notes": ["A carrier's mass is the harmonic mean over directions.", "The distance to the next band is the least at one k-point, among the states within 0.1 eV of the edge.", "Spin–orbit coupling on its heavy atoms can change the masses markedly.", "Coordinates of k are in the reciprocal axes of the conventional cell."], "caution": "The crystal's structure or ground state is in some doubt; see the notes after the results.", "structure": {"cell": {"a": 9.268, "b": 7.533, "c": 6.166, "beta": 119.34}, "sites": [["Sn", "4b", 0, 0.2298, 0], ["Ge", "2a", 0.3647, 0, 0.4625], ["S", "2a", 0.3454, 0, 0.083], ["S", "2a", 0.6079, 0, 0.8245], ["S", "4b", 0.2518, 0.2545, 0.4674]], "relaxed_in": "r²SCAN+rVV10", "starting_structure": "a calculated one from the Alexandria database"}, "values": {"electron_mass_mₑ": 0.44, "electron_masses_by_direction_mₑ": {"at 13° from the normal to the ab plane": 0.21, "along b": 0.74, "at 13° from a": 1.4}, "electron_density_of_states_mass_mₑ": 1.2, "effective_density_of_conduction_states_at_300_K_per_cm3": 3.3e+19, "conduction_bottom_at": "zone-boundary point k = (0, 0, 0.5)", "distance_to_the_next_conduction_band_eV": 0.49, "hole_mass_mₑ": 0.27, "hole_masses_by_direction_mₑ": {"at 22° from the normal to the ab plane": 0.12, "along b": 0.43, "along [10−1]": 1.6}, "hole_density_of_states_mass_mₑ": 0.41, "effective_density_of_valence_states_at_300_K_per_cm3": 6.5e+18, "valence_top_at": "zone-boundary point k = (1, 0, −0.5)", "distance_to_the_next_valence_band_eV": 1.68}, "ground_state": {"method": "r²SCAN+rVV10", "program": "dft", "energy_above_hull_meV_per_atom": 85, "magnetic_order": "none"}, "notes_on_the_results": {"notes": ["The remaining notes are on the crystal's structure and ground state.", "Another structure of this formula, one built by analogy with a form of Sn₂SiS₄, in space group P2_1/c, lies 63 meV per atom below the crystal.", "At its size, the gap in r²SCAN+rVV10 is typically 20 to 40% too narrow, by our tests, and can be under half the real one."]}, "run_times": {"this_property": ["r²SCAN+rVV10 single point with band energies, 5 runs (7 atoms, 120 k-points): from 9 s (bands at 88 k-points) to 17 s (bands at 264 k-points) on 16 vCPUs (AMD EPYC), summing to 66 s.", "BoltzTraP2, band interpolation and Boltzmann transport (7 atoms, 2 bands, 596 irreducible k-points): 7 s on 4 vCPUs (AMD EPYC).", "Together these used 18 vCPU-minutes."]}}